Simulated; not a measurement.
{"formula": "La2NiPt3Sb4", "space_group": "P-4m2", "property": "Bader charges", "method": {"name": "r²SCAN, with Bader's analysis of the density", "program": "our DFT code", "known_error": "In our tests on over 100 crystals, our DFT code's and VASP's mean charges of an element differed by 0.01 e in the median, and by about 0.3 e at most, in perchlorates, where our DFT code's match a calculation with all the electrons."}, "notes": ["Sites are numbered by element in the order of the structure's list, and are given only where an element's atoms differ by 0.05 e or more.", "A Bader charge is not an oxidation state: in a salt it's usually smaller, and in an alloy it also counts how the atoms share the space.", "Our own script averages the atoms' charges, and gives any maximum of the density on a bond between two like atoms of a non-metal or metalloid to those atoms.", "Electrons between the atoms, as in an electride, count as an atom's unless the density has a maximum there.", "The values leave out spin–orbit coupling."], "values": {"mean_charges_e": {"La": 1.63, "Ni": -0.28, "Pt": -1.21, "Sb": 0.16}, "charges_of_unlike_sites_e": {"Pt1": -1.14, "Pt2": -1.25, "Sb1": 0.33, "Sb2": 0.33, "Sb3": -0.01}, "mean_basin_volumes_Å3": {"La": 22.9, "Ni": 16.1, "Pt": 24.5, "Sb": 22.4}}, "structure": {"cell": {"a": 4.633, "c": 10.477}, "sites": [["La", "2g", 0, 0.5, 0.235], ["Ni", "1a", 0, 0, 0], ["Pt", "1b", 0.5, 0.5, 0], ["Pt", "2g", 0, 0.5, 0.6279], ["Sb", "1c", 0.5, 0.5, 0.5], ["Sb", "1d", 0, 0, 0.5], ["Sb", "2g", 0, 0.5, 0.8779]], "relaxed_in": "r²SCAN", "starting_structure": "a calculated one from the Alexandria database"}, "ground_state": {"method": "r²SCAN", "program": "our DFT code", "energy_above_hull_meV_per_atom": 54, "magnetic_order": "none"}, "run_times": {"this_property": ["Our DFT code, r²SCAN single point with Bader charges (10 atoms, 384 k-points): 55 s on 4 vCPUs (AMD EPYC)."]}}